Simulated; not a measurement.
{"material": "amorphous Ba₄₀Al₃₅Hf₂₅ oxide", "family": "amorphous high-κ oxides", "design": {"base": "Hf", "second": "Ba", "second_percent": 40, "third": "Al", "third_percent": 35, "fourth": null, "fourth_percent": 0, "nitrogen": 0}, "nominal_atomic_percent": {"Al": 14.43, "Ba": 16.49, "Hf": 10.31, "O": 58.76}, "method": "One cell of this glass, which learned potentials quenched from the melt and DFT then relaxed. One cell's values scatter about the glass's. Springs kept the hot anions from pairing. So fast a quench leaves more disorder than a real glass has, and the composition may really crystallise or unmix. VASP then calculated the cells in r²SCAN+rVV10 at one k-point, without spin. A cell counts as relaxed if no force is over 0.15 eV/Å. A learned potential proposes how the ions follow a strain or a field, and directions in which it slides are pinned. That can leave one cell's modulus a fifth too high. The moduli are Voigt's averages, an upper bound. Neighbours are counted within 1.32 times the cation's usual distance to its three nearest anions, and their means are over the cations. The mean bond length averages each kind of bond's median. The formation energy is from the elements' crystals and molecules, whose runs had their own cutoff and k-meshes, with no correction. The electrons' responses are plain r²SCAN's. The spectrum is of independent electrons on a finer mesh, with the empty bands raised by HSE06's shift. Tauc's line is fitted where α is 30,000 to 200,000 per cm, and no gap is given where it ends well below the cells' lowest transitions. The index is at 633 nm, from ε∞ in a finite field, with that spectrum's dispersion.", "check_against_measurements": {"summary": "Against measurements on dense films and bulk glasses of oxides and oxynitrides, this method's mean error, and its root-mean-square error in a change, were: density 1% low and 5% (45 cases); Young's modulus 18% low and 21% (29 cases); index 1% high and 3% (34 cases); dielectric constant κ 3% low and 37% (76 cases); Tauc gap 13% low and 23% (31 cases, and 1 with no value). Over amorphous materials of all sorts, they were 1% high and 2% for 50 bond lengths, and 1% high and 13% for 53 coordination numbers. No formation energy or thermal conductivity was compared.", "properties": {"density": {"bar": "met", "least_change_taken_as_resolved": "12%"}, "Young's modulus": {"bar": "missed, with an error in a change of 21% (23% among films), against a bar of 11% and 64% for predicting no change", "least_change_taken_as_resolved": "26%"}, "refractive index": {"bar": "missed, with an error in a change of 4.1% among films, against a bar of 3.5% and 19% for predicting no change", "least_change_taken_as_resolved": "7%"}, "dielectric constant κ": {"bar": "missed, with an error in a change of 37% (45% among films), against a bar of 15% and 90% for predicting no change", "least_change_taken_as_resolved": "57%"}, "Tauc gap": {"bar": "missed, with an error in a change of 23%, against a bar of 9% and 39% for predicting no change", "least_change_taken_as_resolved": "26%"}, "mean bond length": {"bar": "missed, with an error in a change of 2.7% among films, against a bar of 2% and 22% for predicting no change", "least_change_taken_as_resolved": "4%"}, "mean coordination number": {"bar": "missed, with an error in a change of 13% (15% among films), against a bar of 10% and 69% for predicting no change", "least_change_taken_as_resolved": "17%"}}}, "atoms_in_the_cell": {"Al": 14, "Ba": 16, "Hf": 10, "O": 57}, "density_g_per_cm3": 5.423, "youngs_modulus_gpa": 60.936, "mean_coordination": 5.425, "mean_bond_length_angstrom": 2.324, "formation_energy_ev_per_atom": -3.329, "static_dielectric_constant": 12.783, "refractive_index": 1.796, "tauc_gap_ev": 5.277, "bulk_modulus_gpa": 58.985, "shear_modulus_gpa": 22.946, "electronic_dielectric_constant": 3.148, "hse06_gap_between_levels_at_gamma_ev": 4.439, "failures": [], "structure_from_the_learned_potential": {"cubic_cell_side_angstrom": 11.748, "positions_angstrom": {"Al": [[9.575, 8.875, 1.408], [7.091, 2.038, 10.6], [8.993, 11.518, 6.173], [1.749, 8.804, 9.139], [4.825, 7.77, 9.96], [11.057, 7.775, 10.638], [6.331, 0.91, 5.385], [6.715, 3.282, 1.048], [3.454, 1.147, 5.962], [5.342, 11.416, 3.169], [0.514, 4.902, 9.691], [0.149, 9.719, 3.054], [7.895, 2.342, 7.515], [0.407, 1.813, 10.683]], "Ba": [[3.597, 3.756, 11.371], [1.639, 3.732, 6.867], [1.495, 7.062, 1.033], [10.033, 4.372, 0.627], [5.128, 11.2, 0.046], [6.476, 11.422, 8.504], [1.171, 1.406, 2.071], [10.128, 11.207, 9.776], [4.133, 4.163, 3.851], [9.127, 2.903, 4.334], [7.125, 5.064, 9.334], [4.103, 9.697, 6.862], [6.353, 6.867, 1.472], [6.492, 6.282, 6.051], [8.918, 0.414, 1.525], [0.346, 11.671, 6.177]], "Hf": [[3.429, 6.228, 8.374], [1.045, 7.567, 5.759], [9.174, 8.407, 7.452], [7.01, 9.316, 4.092], [0.387, 4.731, 3.625], [9.764, 7.314, 4.283], [7.932, 8.443, 10.466], [10.017, 5.209, 6.819], [2.806, 10.214, 3.74], [2.373, 0.363, 9.142]], "O": [[5.022, 10.093, 4.344], [6.755, 10.577, 2.471], [8.524, 6.48, 7.648], [4.047, 5.233, 6.866], [9.935, 0.544, 4.964], [1.867, 7.565, 7.723], [8.581, 9.614, 0.149], [5.732, 1.215, 3.786], [3.808, 11.333, 2.316], [1.863, 10.336, 8.284], [4.669, 5.982, 10.165], [7.764, 3.536, 11.285], [8.333, 8.444, 5.491], [11.486, 8.586, 4.376], [11.218, 4.206, 5.434], [8.703, 0.788, 7.612], [8.814, 3.795, 7.47], [7.918, 6.657, 11.181], [7.611, 9.115, 8.533], [0.092, 6.23, 10.685], [10.981, 6.187, 3.013], [11.091, 1.113, 0.122], [10.597, 7.76, 0.581], [2.607, 1.415, 7.516], [8.903, 5.686, 4.973], [0.219, 3.538, 10.731], [7.12, 2.342, 5.948], [2.495, 8.725, 5.119], [6.083, 7.615, 3.954], [8.604, 8.228, 2.801], [5.548, 4.486, 1.549], [5.726, 2.109, 0.045], [11.265, 3.222, 2.701], [5.034, 0.622, 6.504], [9.938, 10.241, 7.029], [2.024, 4.657, 2.388], [5.037, 7.594, 8.188], [8.03, 2.851, 2.076], [0.48, 8.994, 10.279], [0.949, 11.165, 3.643], [2.873, 2.441, 4.946], [10.523, 10.134, 2.118], [9.805, 8.235, 9.483], [2.174, 1.445, 10.953], [2.242, 4.858, 9.277], [3.125, 8.162, 10.012], [1.571, 5.885, 5.016], [10.745, 7.231, 6.348], [1.688, 9.078, 2.409], [7.718, 0.434, 10.759], [5.913, 8.679, 10.943], [2.808, 11.396, 5.366], [6.799, 2.403, 8.911], [11.42, 4.953, 8.181], [4.161, 11.386, 9.535], [0.321, 0.946, 9.143], [7.355, 11.119, 5.499]]}}, "structure_relaxed_by_dft": {"cubic_cell_side_angstrom": 11.731, "positions_angstrom": {"Al": [[9.558, 8.855, 1.418], [7.058, 2.062, 10.593], [9.008, 11.466, 6.161], [1.714, 8.81, 9.133], [4.81, 7.792, 9.981], [11.009, 7.764, 10.636], [6.4, 0.869, 5.332], [6.679, 3.314, 1.067], [3.523, 1.202, 5.926], [5.359, 11.314, 3.144], [0.498, 4.877, 9.683], [0.156, 9.653, 3.059], [7.933, 2.303, 7.512], [0.366, 1.811, 10.637]], "Ba": [[3.52, 3.783, 11.503], [1.677, 3.732, 6.858], [1.592, 7.139, 0.85], [9.983, 4.485, 0.629], [5.122, 11.216, 0.038], [6.451, 11.418, 8.484], [1.111, 1.279, 1.984], [10.096, 11.196, 9.73], [4.014, 4.521, 3.892], [9.137, 2.922, 4.297], [7.063, 5.058, 9.316], [4.074, 9.718, 6.892], [6.313, 6.894, 1.431], [6.479, 6.245, 6.081], [8.859, 0.404, 1.516], [0.371, 11.701, 6.173]], "Hf": [[3.389, 6.248, 8.441], [1.035, 7.535, 5.763], [9.164, 8.38, 7.441], [6.99, 9.231, 4.091], [0.392, 4.738, 3.566], [9.735, 7.267, 4.299], [7.915, 8.452, 10.439], [10.011, 5.18, 6.819], [2.811, 10.19, 3.755], [2.356, 0.386, 9.122]], "O": [[5.007, 10.017, 4.342], [6.725, 10.416, 2.425], [8.534, 6.446, 7.676], [3.991, 5.269, 6.909], [9.936, 0.559, 4.968], [1.826, 7.551, 7.747], [8.595, 9.603, 0.14], [5.886, 1.105, 3.702], [3.814, 11.272, 2.303], [1.809, 10.337, 8.275], [4.627, 6.02, 10.254], [7.707, 3.577, 11.264], [8.296, 8.375, 5.503], [11.469, 8.499, 4.354], [11.233, 4.228, 5.397], [8.712, 0.727, 7.624], [8.856, 3.747, 7.499], [7.915, 6.658, 11.145], [7.606, 9.122, 8.506], [0.038, 6.212, 10.65], [10.846, 6.102, 2.998], [11.045, 1.036, 0.06], [10.576, 7.728, 0.6], [2.657, 1.412, 7.484], [8.863, 5.639, 5.01], [0.159, 3.528, 10.725], [7.195, 2.282, 5.932], [2.458, 8.754, 5.193], [6.055, 7.516, 3.951], [8.591, 8.196, 2.812], [5.512, 4.519, 1.587], [5.689, 2.137, 0.061], [11.32, 3.188, 2.666], [5.084, 0.603, 6.443], [9.975, 10.184, 6.984], [2.013, 4.819, 2.282], [5.036, 7.581, 8.223], [8.036, 2.896, 2.047], [0.485, 8.968, 10.323], [0.943, 11.097, 3.663], [3.026, 2.564, 4.955], [10.518, 10.109, 2.127], [9.794, 8.248, 9.466], [2.135, 1.44, 10.934], [2.237, 4.846, 9.331], [3.099, 8.168, 10.007], [1.604, 5.884, 4.96], [10.727, 7.204, 6.343], [1.708, 9.022, 2.426], [7.662, 0.444, 10.767], [5.908, 8.707, 10.944], [2.838, 11.455, 5.312], [6.808, 2.391, 8.887], [11.452, 4.946, 8.145], [4.125, 11.327, 9.496], [0.314, 0.984, 9.072], [7.385, 11.036, 5.477]]}}, "run_times": ["melt and quench on the learned potential PET-MAD-S 1.6 (with VASP's single points, to correct its pressure), 6 runs (97 atoms): 7,459 to 11,341 s each on 4 vCPUs (AMD EPYC).", "r²SCAN+rVV10 relaxation in VASP, 6 runs (97 atoms): 380 to 1,898 s each on 16 vCPUs (AMD EPYC, Intel Xeon).", "r²SCAN response to a field in VASP, 4 runs (97 atoms): 1,525 to 2,359 s each on 16 vCPUs (AMD EPYC).", "r²SCAN+rVV10 force constants in VASP, 4 runs (97 atoms): 795 to 1,062 s each on 16 vCPUs (AMD EPYC).", "r²SCAN+rVV10 elastic constants in VASP, 6 runs (97 atoms): 989 to 1,733 s each on 16 vCPUs (AMD EPYC, Intel Xeon).", "HSE06 levels in VASP, 4 runs (97 atoms): 199 to 274 s each on 16 vCPUs (AMD EPYC, Intel Xeon).", "r²SCAN optical spectrum in VASP, 4 runs (97 atoms): 908 to 1,388 s each on 16 vCPUs (AMD EPYC)."]}